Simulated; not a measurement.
{"formula": "Hf2CrPt", "space_group": "P4/mmm", "property": "relaxed structure and formation energy", "method": {"name": "r²SCAN", "program": "dft", "known_error": "On magnetic metals in our tests, it missed measured formation enthalpies by 0.08 eV per atom and volumes by 2% on average. Its competing phases and elements may have used any of our builds. Put on one zero, their energies agreed within 0.13 meV per atom in nine of ten, but about one magnetic run in fifty ended in another state."}, "notes": ["A learned potential took the relaxation's first steps, and DFT finished it. No distortion of lower symmetry was looked for, except any that an order of spins or orbitals brings, so the crystal may be unstable against one.", "The values with spin–orbit coupling rest on a further run, with no atom moved and the spins started along c. All the others leave it out.", "The hull is built from a list of measured and predicted phases of these elements, in the same method. Most of those were relaxed by a learned potential and then loosely by DFT, which in a few left the potential's cell as it was.", "In our tests the cohesive energies of 22 transition metals missed by 0.4 eV per atom on average, and a compound carries its elements' errors in proportion.", "The states at the Fermi level are averaged over about 0.1 eV.", "The formation energy is relative to hcp Hf, antiferromagnetic bcc Cr and fcc Pt.", "r²SCAN puts the magnetic metals Cr, Fe and Co too low in energy beside many of their compounds, so one that has been made can seem unstable, most of all where that element is among its competing phases. In our tests, the formation energies of CoSb, Co₂P, Zr₂Co, HfCo₂, FeGe, FeSi and Cr₃Si lay about 0.1 to 0.2 eV per atom above measured ones, but those of Pt's alloys with Cr or Fe (CrPt₃, FePt, FePt₃ and Fe₃Pt) lay about as far below.", "r²SCAN can give a metal moments that are too large, or that the real one lacks, and can choose the wrong order."], "values": {"formation_energy_eV_per_atom": -0.508, "energy_above_hull_meV_per_atom": 126, "cohesive_energy_eV_per_atom": 5.98, "band_gap_eV": 0.0, "states_at_fermi_level_per_eV_per_atom": 0.63, "unenhanced_sommerfeld_coefficient_mJ_per_K2_per_mol_of_atoms": 1.48, "density_g_per_cm3": 14.54, "volume_Å3_per_atom": 17.25, "magnetic_order": "ferromagnetic", "kind_of_order_is_decided_in_this_method": true, "net_moment_μB_per_formula_unit": 0.7, "formation_energy_with_spin_orbit_eV_per_atom": -0.509, "band_gap_with_spin_orbit_eV": 0.0, "states_at_fermi_level_with_spin_orbit_per_eV_per_atom": 0.66, "dimensions_of_bonding": 3, "is_polar": false, "nearest_neighbours_Å": {"Hf–Cr": 2.79, "Hf–Pt": 2.85}, "neighbours": {"Hf": "4 Cr at 2.79 Å, 4 Pt at 2.85 Å and 6 Hf (1 at 3.09, 4 at 3.28 and 1 at 3.32 Å)", "Cr": "8 Hf at 2.79 Å, 2 Pt at 3.21 Å and 4 Cr at 3.28 Å", "Pt": "8 Hf at 2.85 Å, 2 Cr at 3.21 Å and 4 Pt at 3.28 Å"}, "lowest_mixture_of_other_formulas": [{"formula": "Hf2Pt", "space_group": "Fd-3m", "share_of_atoms": 0.75, "formation_energy_eV_per_atom": -0.846, "structure_is_by_analogy": true}, {"formula": "Cr", "share_of_atoms": 0.25}], "energy_above_that_mixture_meV_per_atom": 126}, "structure": {"cell": {"a": 3.28, "c": 6.412}, "sites": [["Hf", "2g", 0, 0, 0.2409], ["Cr", "1c", 0.5, 0.5, 0], ["Pt", "1d", 0.5, 0.5, 0.5]], "relaxed_in": "r²SCAN", "before_relaxation": {"source": "a calculated one from the Alexandria database", "space_group": "P4/mmm", "cell": {"a": 3.269, "c": 6.477}, "sites": [["Hf", "2g", 0, 0, 0.2367], ["Cr", "1c", 0.5, 0.5, 0], ["Pt", "1d", 0.5, 0.5, 0.5]]}}, "notes_on_the_results": {"notes": ["Another structure of this formula, one built by analogy with a form of Hf₂MoPt, in space group Fm-3m, lies 78 meV per atom above the crystal."]}, "run_times": {"relaxation_and_ground_state": ["The learned potential PET-OMat, first guess at the structure, which DFT may not use (4 atoms): 9 s on 4 vCPUs (AMD EPYC).", "r²SCAN single point, 14 runs: from 9 s (4 atoms, 486 k-points, light settings) to 73 s (8 atoms, 676 k-points, spin-polarised) on 4 vCPUs (Intel Xeon), summing to 7.3 min.", "r²SCAN single point, 2 runs (spin-polarised): 30 s (16 atoms, 128 k-points, light settings) and 58 s (8 atoms, 1,536 k-points) on 16 vCPUs (Intel Xeon).", "r²SCAN relaxation, 2 runs (4 atoms, spin-polarised): 34 s (512 k-points, 5 steps) and 39 s (486 k-points, 6 steps) on 4 vCPUs (Intel Xeon).", "r²SCAN relaxation, 5 runs (spin-polarised): from 24 s (8 atoms, 256 k-points, 7 steps) to 37 s (8 atoms, 256 k-points, 5 steps) on 16 vCPUs (Intel Xeon), summing to 2.5 min.", "r²SCAN single point, 2 runs (8 atoms, spin-polarised, light settings): 30 s (200 k-points) and 76 s (256 k-points) on 4 vCPUs (Intel Xeon).", "r²SCAN single point with band energies (4 atoms, 3,072 k-points, bands at 269 k-points, spin-polarised): 17 s on 16 vCPUs (Intel Xeon).", "r²SCAN single point with density of states (4 atoms, 2,000 k-points, spin-polarised): 55 s on 4 vCPUs (Intel Xeon).", "r²SCAN+SOC single point with density of states (4 atoms, 2,000 k-points): 32 s on 16 vCPUs (Intel Xeon).", "Together these used 2.0 vCPU-hours."]}}